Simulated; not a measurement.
{"pair": "Sr–Xe", "atomic_numbers": [38, 54], "series": ["Short-range repulsion between Sr and another atom", "Short-range repulsion between Xe and another atom"], "about": "The energy of two neutral atoms as they're pushed together, over that of the separate atoms in the same method. It sets how an ion scatters and slows in plasma etching, sputtering and implantation. Each value is that of the lowest electronic state found with the nuclei at rest. A real collision can be too fast to stay in that state, and can eject electrons, and in a solid the neighbours change the last few eV.", "method": "All-electron calculations in PySCF, spin-unrestricted, with scalar relativity (spin-free X2C), Gaussian nuclei, density fitting and no spin–orbit coupling. The basis is Dyall's uncontracted all-electron triple-zeta one, to which we added even-tempered diffuse functions, and d and f functions in its gaps. It has no counterpoise correction. Of the functionals, r²SCAN is the main one, and only ωB97M-V has a term for dispersion.", "search": "At each distance r²SCAN searched the spins and the numbers of filled σ, π, δ and φ orbitals, in the like double-zeta basis, with real orbitals and the symmetry C2v. It moved one electron at a time, tried the neighbouring distances' configurations and orbitals, and tried opposite spins on the two atoms. The other methods ranked up to twelve of its configurations within 2 eV of its lowest, in that basis. Its own lowest few and each of theirs were then run in the triple-zeta basis, where each method gives its lowest. They all start from r²SCAN's orbitals, so they can miss a state that it puts higher or lacks, as where Hartree–Fock would part the two spins further, or slide into another of the same symmetry. No solution's stability was tested, so one may be a saddle point, and too high. For each free atom, up to eight within 2 eV were run in every method. A d-block atom was also run from every high-spin filling of its s and d orbitals, and of their hybrids. Under about 100 eV, Hartree–Fock then made a like search of its own for the pair, and gives the lower of its two results. MP2 and CCSD(T) weren't run on that search's states.", "correlated_methods": "CCSD(T) is unrestricted MP2 in the triple-zeta basis, plus the difference between CCSD(T) and MP2 in the double-zeta one, without its highest empty orbitals. For the pair it's the lowest over the configurations that are lowest in r²SCAN, ωB97M-V or MP2. A run with an amplitude over 0.6 has broken down, and isn't counted, for the pair or for an atom. CCSD(T) also needs the same Hartree–Fock determinant in both bases. So under 100 eV it isn't given where a jump in the difference between their MP2 correlation energies suggests otherwise, as at about 0.2% of points. MP2 and CCSD(T) correlate the outer 28 of the 92 electrons, and are given only at distances where a gap still lies between those and the rest. In MP2 tests of four heavy pairs that freeze shallow shells, that raised the repulsion by up to 4% at 20 to 110 eV, and by up to 16% at a few eV.", "formulas": "ZBL, Kr–C and Molière aren't calculations of this pair. They're the general screened Coulomb formulas that simulators of sputtering and implantation use, with the last two on Firsov's screening length, as in SDTrimSP's manual (Mutzke et al., report IPP 2019-02).", "numerical_checks": "A sample of 89 pairs was searched again, about twice as widely. Atoms with open d shells are the hardest to search, and there is one such atom in 39 of those pairs, and two in 14. Of the sample's 1845 distances, the second search was over 0.05 eV lower at 5 (at worst by 0.08 eV, for Mg–La at 2.2 Å, or 4% of its energy of 2.11 eV), and the first at 4 (at worst by 0.12 eV, for Br–Zr at 2 Å, or 7.1% of its energy of -1.67 eV). At 24 test geometries of 12 pairs, a much finer grid, exact integrals on the same density, and dropping fewer nearly dependent functions each moved r²SCAN's repulsion by at most 0.004 eV, and at most 0.7%.", "lab_check": "This sort of pair hasn't been checked against measurements, which we have only for pairs of noble gases. Pairs of noble gases missed our check against 26 curves of 14 pairs, which were fitted to the scattering of fast beams between 1954 and 1974, and mostly come from one review (Leonas, Sov. Phys. Usp. 15, 266 (1973)). At the middles of those curves, from 0.4 to 78 eV, r²SCAN's closest approach is off by a mean 5.4% (the mark was 5%, the signed mean is +3.7% and the worst 13%), CCSD(T)'s by 5.4% and the ZBL formula's by 9.7%. In its changes between pairs, of a mean 0.61 Å, r²SCAN is off by 21% (the mark was a third), with the right sign in 219 of the 222 over 0.1 Å.", "free_atoms_in_r²SCAN": {"Sr": {"spin": 0, "highest_filled_level_eV": -3.58}, "Xe": {"spin": 0, "highest_filled_level_eV": -8.59}}, "energies_eV": [{"distance_Å": 0.35, "r²SCAN": 8083.8, "LDA": 8060.4, "PBE0": 8079.8, "ωB97M-V": 8085.9, "Hartree–Fock": 8103.7, "ZBL": 8166.5, "Kr–C": 7661.8, "Molière": 8572.9}, {"distance_Å": 0.4, "r²SCAN": 5545.8, "LDA": 5525.7, "PBE0": 5542.6, "ωB97M-V": 5547.1, "Hartree–Fock": 5563.5, "MP2": 5555.7, "CCSD(T)": 5557.4, "ZBL": 5648.9, "Kr–C": 5273.0, "Molière": 6167.3}, {"distance_Å": 0.45, "r²SCAN": 3958.6, "LDA": 3941.6, "PBE0": 3956.3, "ωB97M-V": 3960.1, "Hartree–Fock": 3976.1, "MP2": 3968.6, "CCSD(T)": 3969.9, "ZBL": 4017.1, "Kr–C": 3725.1, "Molière": 4533.7}, {"distance_Å": 0.5, "r²SCAN": 2937.0, "LDA": 2923.3, "PBE0": 2935.9, "ωB97M-V": 2939.4, "Hartree–Fock": 2953.2, "MP2": 2947.6, "CCSD(T)": 2948.4, "ZBL": 2921.6, "Kr–C": 2689.2, "Molière": 3386.1}, {"distance_Å": 0.6, "r²SCAN": 1716.3, "LDA": 1704.9, "PBE0": 1715.3, "ωB97M-V": 1718.2, "Hartree–Fock": 1731.0, "MP2": 1722.6, "CCSD(T)": 1724.4, "ZBL": 1628.6, "Kr–C": 1476.1, "Molière": 1953.5}, {"distance_Å": 0.7, "r²SCAN": 1023.1, "LDA": 1014.2, "PBE0": 1022.4, "ωB97M-V": 1024.9, "Hartree–Fock": 1036.7, "MP2": 1028.2, "CCSD(T)": 1030.0, "ZBL": 956.8, "Kr–C": 854.4, "Molière": 1162.6}, {"distance_Å": 0.8, "r²SCAN": 624.3, "LDA": 617.6, "PBE0": 624.0, "ωB97M-V": 625.9, "Hartree–Fock": 634.9, "MP2": 628.0, "CCSD(T)": 629.6, "ZBL": 584.5, "Kr–C": 514.0, "Molière": 707.1}, {"distance_Å": 0.9, "r²SCAN": 402.0, "LDA": 396.8, "PBE0": 401.9, "ωB97M-V": 403.5, "Hartree–Fock": 410.9, "MP2": 404.9, "CCSD(T)": 406.3, "ZBL": 368.3, "Kr–C": 318.1, "Molière": 437.0}, {"distance_Å": 1.0, "r²SCAN": 272.1, "LDA": 267.6, "PBE0": 272.0, "ωB97M-V": 273.4, "Hartree–Fock": 279.9, "MP2": 274.3, "CCSD(T)": 275.6, "ZBL": 238.0, "Kr–C": 201.0, "Molière": 273.5}, {"distance_Å": 1.1, "r²SCAN": 190.4, "LDA": 186.4, "PBE0": 190.2, "ωB97M-V": 191.5, "Hartree–Fock": 197.0, "MP2": 192.1, "CCSD(T)": 193.3, "ZBL": 157.3, "Kr–C": 129.1, "Molière": 172.9}, {"distance_Å": 1.2, "r²SCAN": 135.3, "LDA": 132.1, "PBE0": 135.2, "ωB97M-V": 136.7, "Hartree–Fock": 141.1, "MP2": 137.0, "CCSD(T)": 137.9, "ZBL": 106.1, "Kr–C": 83.9, "Molière": 110.2}, {"distance_Å": 1.3, "r²SCAN": 97.14, "LDA": 94.24, "PBE0": 97.09, "ωB97M-V": 98.33, "Hartree–Fock": 102.2, "MP2": 98.54, "CCSD(T)": 99.24, "ZBL": 72.8, "Kr–C": 55.05, "Molière": 70.74}, {"distance_Å": 1.4, "r²SCAN": 70.82, "LDA": 68.42, "PBE0": 70.83, "ωB97M-V": 72.01, "Hartree–Fock": 75.71, "MP2": 71.97, "CCSD(T)": 72.77, "ZBL": 50.8, "Kr–C": 36.4, "Molière": 45.68}, {"distance_Å": 1.5, "r²SCAN": 52.18, "LDA": 50.15, "PBE0": 52.24, "ωB97M-V": 53.34, "Hartree–Fock": 56.54, "MP2": 53.16, "CCSD(T)": 53.86, "ZBL": 35.98, "Kr–C": 24.21, "Molière": 29.64}, {"distance_Å": 1.6, "r²SCAN": 38.37, "LDA": 36.18, "PBE0": 38.17, "ωB97M-V": 38.9, "Hartree–Fock": 42.11, "MP2": 38.66, "CCSD(T)": 39.3, "ZBL": 25.84, "Kr–C": 16.19, "Molière": 19.33}, {"distance_Å": 1.8, "r²SCAN": 20.55, "LDA": 18.96, "PBE0": 20.42, "ωB97M-V": 20.95, "Hartree–Fock": 23.31, "MP2": 20.77, "CCSD(T)": 21.29, "ZBL": 13.81, "Kr–C": 7.33, "Molière": 8.307}, {"distance_Å": 2.0, "r²SCAN": 11.1, "LDA": 9.944, "PBE0": 11.04, "ωB97M-V": 11.4, "Hartree–Fock": 13.09, "MP2": 11.26, "CCSD(T)": 11.64, "ZBL": 7.673, "Kr–C": 3.363, "Molière": 3.615}, {"distance_Å": 2.2, "r²SCAN": 6.01, "LDA": 5.181, "PBE0": 5.999, "ωB97M-V": 6.228, "Hartree–Fock": 7.414, "MP2": 6.121, "CCSD(T)": 6.38, "ZBL": 4.395, "Kr–C": 1.559, "Molière": 1.589}, {"distance_Å": 2.4, "r²SCAN": 3.273, "LDA": 2.686, "PBE0": 3.295, "ωB97M-V": 3.431, "Hartree–Fock": 4.26, "MP2": 3.346, "CCSD(T)": 3.514, "ZBL": 2.577, "Kr–C": 0.729, "Molière": 0.705}, {"distance_Å": 2.6, "r²SCAN": 1.813, "LDA": 1.398, "PBE0": 1.853, "ωB97M-V": 1.929, "Hartree–Fock": 2.519, "MP2": 1.861, "CCSD(T)": 1.967, "ZBL": 1.537, "Kr–C": 0.343, "Molière": 0.314}, {"distance_Å": 2.8, "r²SCAN": 1.036, "LDA": 0.736, "PBE0": 1.083, "ωB97M-V": 1.122, "Hartree–Fock": 1.559, "MP2": 1.071, "CCSD(T)": 1.137, "ZBL": 0.929, "Kr–C": 0.162, "Molière": 0.141}, {"distance_Å": 3.0, "r²SCAN": 0.619, "LDA": 0.39, "PBE0": 0.663, "ωB97M-V": 0.68, "Hartree–Fock": 1.022, "MP2": 0.645, "CCSD(T)": 0.688, "ZBL": 0.568, "Kr–C": 0.077, "Molière": 0.064}, {"distance_Å": 3.25, "r²SCAN": 0.347, "LDA": 0.167, "PBE0": 0.378, "ωB97M-V": 0.379, "Hartree–Fock": 0.652, "MP2": 0.361, "CCSD(T)": 0.392, "ZBL": 0.31, "Kr–C": 0.031, "Molière": 0.024}, {"distance_Å": 3.5, "r²SCAN": 0.206, "LDA": 0.052, "PBE0": 0.221, "ωB97M-V": 0.213, "Hartree–Fock": 0.442, "MP2": 0.206, "CCSD(T)": 0.233, "ZBL": 0.171, "Kr–C": 0.012, "Molière": 0.009}, {"distance_Å": 3.75, "r²SCAN": 0.126, "LDA": -0.009, "PBE0": 0.126, "ωB97M-V": 0.111, "Hartree–Fock": 0.308, "MP2": 0.111, "CCSD(T)": 0.137, "ZBL": 0.095, "Kr–C": 0.005, "Molière": 0.003}, {"distance_Å": 4.0, "r²SCAN": 0.077, "LDA": -0.04, "PBE0": 0.068, "ωB97M-V": 0.048, "Hartree–Fock": 0.214, "MP2": 0.051, "CCSD(T)": 0.076, "ZBL": 0.053, "Kr–C": 0.002, "Molière": 0.001}, {"distance_Å": 4.4, "r²SCAN": 0.031, "LDA": -0.055, "PBE0": 0.017, "ωB97M-V": -0.003, "Hartree–Fock": 0.117, "MP2": 0.0, "CCSD(T)": 0.021, "ZBL": 0.021, "Kr–C": 0.0, "Molière": 0.0}], "closest_approach": {"about": "The turning point of a head-on collision with that energy in the centre-of-mass frame, by interpolating each method's energies.", "values": [{"energy_eV": 1, "distance_Å": {"r²SCAN": 2.813, "LDA": 2.704, "PBE0": 2.831, "ωB97M-V": 2.845, "Hartree–Fock": 3.011, "MP2": 2.826, "CCSD(T)": 2.85, "ZBL": 2.771, "Kr–C": 2.317, "Molière": 2.314}, "formulas'_errors_in_%_of_r²SCAN's_distance": {"ZBL": -1.5, "Kr–C": -17.7, "Molière": -17.8}, "of_the_methods_but_Hartree–Fock": {"spread_in_%_of_r²SCAN's_distance": 5.2, "against_ZBL": "they disagree on the sign"}}, {"energy_eV": 3, "distance_Å": {"r²SCAN": 2.429, "LDA": 2.366, "PBE0": 2.432, "ωB97M-V": 2.446, "Hartree–Fock": 2.532, "MP2": 2.437, "CCSD(T)": 2.454, "ZBL": 2.342, "Kr–C": 2.03, "Molière": 2.045}, "formulas'_errors_in_%_of_r²SCAN's_distance": {"ZBL": -3.6, "Kr–C": -16.4, "Molière": -15.8}, "of_the_methods_but_Hartree–Fock": {"spread_in_%_of_r²SCAN's_distance": 3.6, "against_ZBL": "all stop the atoms farther apart"}}, {"energy_eV": 10, "distance_Å": {"r²SCAN": 2.034, "LDA": 1.998, "PBE0": 2.032, "ωB97M-V": 2.043, "Hartree–Fock": 2.094, "MP2": 2.039, "CCSD(T)": 2.051, "ZBL": 1.908, "Kr–C": 1.721, "Molière": 1.756}, "formulas'_errors_in_%_of_r²SCAN's_distance": {"ZBL": -6.2, "Kr–C": -15.4, "Molière": -13.7}, "of_the_methods_but_Hartree–Fock": {"spread_in_%_of_r²SCAN's_distance": 2.6, "against_ZBL": "all stop the atoms farther apart"}}, {"energy_eV": 30, "distance_Å": {"r²SCAN": 1.679, "LDA": 1.658, "PBE0": 1.677, "ωB97M-V": 1.683, "Hartree–Fock": 1.714, "MP2": 1.681, "CCSD(T)": 1.687, "ZBL": 1.554, "Kr–C": 1.447, "Molière": 1.497}, "formulas'_errors_in_%_of_r²SCAN's_distance": {"ZBL": -7.4, "Kr–C": -13.8, "Molière": -10.8}, "of_the_methods_but_Hartree–Fock": {"spread_in_%_of_r²SCAN's_distance": 1.8, "against_ZBL": "all stop the atoms farther apart"}}, {"energy_eV": 100, "distance_Å": {"r²SCAN": 1.291, "LDA": 1.282, "PBE0": 1.291, "ωB97M-V": 1.295, "Hartree–Fock": 1.307, "MP2": 1.295, "CCSD(T)": 1.298, "ZBL": 1.215, "Kr–C": 1.159, "Molière": 1.222}, "formulas'_errors_in_%_of_r²SCAN's_distance": {"ZBL": -5.9, "Kr–C": -10.2, "Molière": -5.4}, "of_the_methods_but_Hartree–Fock": {"spread_in_%_of_r²SCAN's_distance": 1.2, "against_ZBL": "all stop the atoms farther apart"}}, {"energy_eV": 300, "distance_Å": {"r²SCAN": 0.974, "LDA": 0.97, "PBE0": 0.974, "ωB97M-V": 0.975, "Hartree–Fock": 0.981, "MP2": 0.976, "CCSD(T)": 0.977, "ZBL": 0.946, "Kr–C": 0.913, "Molière": 0.98}, "formulas'_errors_in_%_of_r²SCAN's_distance": {"ZBL": -2.8, "Kr–C": -6.3, "Molière": 0.6}, "of_the_methods_but_Hartree–Fock": {"spread_in_%_of_r²SCAN's_distance": 0.7, "against_ZBL": "all stop the atoms farther apart"}}, {"energy_eV": 1000, "distance_Å": {"r²SCAN": 0.705, "LDA": 0.703, "PBE0": 0.704, "ωB97M-V": 0.705, "Hartree–Fock": 0.707, "MP2": 0.706, "CCSD(T)": 0.706, "ZBL": 0.691, "Kr–C": 0.67, "Molière": 0.73}, "formulas'_errors_in_%_of_r²SCAN's_distance": {"ZBL": -1.9, "Kr–C": -4.8, "Molière": 3.6}, "of_the_methods_but_Hartree–Fock": {"spread_in_%_of_r²SCAN's_distance": 0.4, "against_ZBL": "all stop the atoms farther apart"}}, {"energy_eV": 3000, "distance_Å": {"r²SCAN": 0.4963, "LDA": 0.4955, "PBE0": 0.4963, "ωB97M-V": 0.4965, "Hartree–Fock": 0.4973, "MP2": 0.4969, "CCSD(T)": 0.497, "ZBL": 0.4957, "Kr–C": 0.4829, "Molière": 0.521}, "formulas'_errors_in_%_of_r²SCAN's_distance": {"ZBL": -0.1, "Kr–C": -2.7, "Molière": 5.1}, "of_the_methods_but_Hartree–Fock": {"spread_in_%_of_r²SCAN's_distance": 0.3, "against_ZBL": "they disagree on the sign"}}]}, "momentum_transfer_cross_section": {"about": "The classical scattering integral of 1 − cos θ over the impact area, at that energy in the centre-of-mass frame, by our own quadrature. A calculated curve counts only where it's positive, so the pair's attraction is left out. The nuclear stopping is the energy that the moving atom loses to one at rest, integrated over the impact area, and so is that area times half its loss in a head-on collision. It's for the elements' mean masses, and leaves out electronic stopping.", "values": [{"energy_eV": 100, "area_Å²": {"r²SCAN": 6.21, "LDA": 6.11, "PBE0": 6.2, "ωB97M-V": 6.25, "Hartree–Fock": 6.4, "MP2": 6.25, "CCSD(T)": 6.28, "ZBL": 5.37, "Kr–C": 4.83, "Molière": 5.3}, "formulas'_errors_in_%_of_r²SCAN's_area": {"ZBL": -13.4, "Kr–C": -22.2, "Molière": -14.7}, "nuclear_stopping": {"Sr on Xe": {"energy_in_the_laboratory_eV": 167, "eV_Å²": {"r²SCAN": 497.0, "ZBL": 430.0}}, "Xe on Sr": {"energy_in_the_laboratory_eV": 250, "eV_Å²": {"r²SCAN": 744.0, "ZBL": 644.0}}}}, {"energy_eV": 300, "area_Å²": {"r²SCAN": 3.64, "LDA": 3.6, "PBE0": 3.64, "ωB97M-V": 3.65, "Hartree–Fock": 3.7, "MP2": 3.66, "CCSD(T)": 3.67, "ZBL": 3.33, "Kr–C": 3.08, "Molière": 3.5}, "formulas'_errors_in_%_of_r²SCAN's_area": {"ZBL": -8.6, "Kr–C": -15.3, "Molière": -3.7}, "nuclear_stopping": {"Sr on Xe": {"energy_in_the_laboratory_eV": 500, "eV_Å²": {"r²SCAN": 874.0, "ZBL": 799.0}}, "Xe on Sr": {"energy_in_the_laboratory_eV": 750, "eV_Å²": {"r²SCAN": 1310.0, "ZBL": 1200.0}}}}, {"energy_eV": 1000, "area_Å²": {"r²SCAN": 1.91, "LDA": 1.9, "PBE0": 1.91, "ωB97M-V": 1.91, "Hartree–Fock": 1.92, "MP2": 1.91, "CCSD(T)": 1.92, "ZBL": 1.84, "Kr–C": 1.72, "Molière": 2.03}, "formulas'_errors_in_%_of_r²SCAN's_area": {"ZBL": -3.7, "Kr–C": -9.6, "Molière": 6.5}, "nuclear_stopping": {"Sr on Xe": {"energy_in_the_laboratory_eV": 1667, "eV_Å²": {"r²SCAN": 1530.0, "ZBL": 1470.0}}, "Xe on Sr": {"energy_in_the_laboratory_eV": 2498, "eV_Å²": {"r²SCAN": 2290.0, "ZBL": 2200.0}}}}, {"energy_eV": 3000, "area_Å²": {"r²SCAN": 1.01, "LDA": 1.0, "PBE0": 1.01, "ωB97M-V": 1.01, "Hartree–Fock": 1.01, "MP2": 1.01, "CCSD(T)": 1.01, "ZBL": 0.983, "Kr–C": 0.93, "Molière": 1.1}, "formulas'_errors_in_%_of_r²SCAN's_area": {"ZBL": -2.2, "Kr–C": -7.5, "Molière": 9.4}, "nuclear_stopping": {"Sr on Xe": {"energy_in_the_laboratory_eV": 5002, "eV_Å²": {"r²SCAN": 2420.0, "ZBL": 2360.0}}, "Xe on Sr": {"energy_in_the_laboratory_eV": 7495, "eV_Å²": {"r²SCAN": 3620.0, "ZBL": 3540.0}}}}]}, "electronic_states": {"about": "In r²SCAN. The screening is the energy as a share of the bare nuclei's repulsion. The spin is the excess of electrons with one spin over those with the other, or 2S. Where S² is well over S(S + 1), the determinant mixes several spin states, and its spin needn't be the true ground state's. Other methods' spins are given where their lowest configuration's differs. A dipole is positive if the second atom's end is. The next configuration's energy is over the lowest's, and is given only where one that was run lies within 1 eV. It has to differ in its numbers of σ, π, δ or φ electrons, or of doubly filled orbitals.", "values": [{"distance_Å": 0.35, "screening": 0.0958, "electrons": "34 σ, 38 π, 16 δ, 4 φ", "spin": 4, "S²": 6.01, "highest_filled_level_eV": -3.97, "dipole_D": -0.71, "next_configuration_eV": 0.72, "starts_tried": 17}, {"distance_Å": 0.4, "screening": 0.0751, "electrons": "35 σ, 37 π, 16 δ, 4 φ", "spin": 2, "S²": 2.01, "highest_filled_level_eV": -3.37, "dipole_D": -1.2, "spin_in_other_methods": {"LDA": 0, "PBE0": 0, "ωB97M-V": 0, "MP2": 0, "CCSD(T)": 0}, "next_configuration_eV": 0.07, "starts_tried": 18}, {"distance_Å": 0.45, "screening": 0.0603, "electrons": "36 σ, 36 π, 16 δ, 4 φ", "spin": 0, "S²": 0.0, "highest_filled_level_eV": -4.37, "dipole_D": -0.12, "starts_tried": 20}, {"distance_Å": 0.5, "screening": 0.0497, "electrons": "36 σ, 38 π, 15 δ, 3 φ", "spin": 4, "S²": 6.01, "highest_filled_level_eV": -4.67, "dipole_D": -2.37, "spin_in_other_methods": {"LDA": 2, "ωB97M-V": 2}, "next_configuration_eV": 0.36, "starts_tried": 25}, {"distance_Å": 0.6, "screening": 0.0349, "electrons": "36 σ, 40 π, 16 δ", "spin": 0, "S²": 0.0, "highest_filled_level_eV": -3.98, "dipole_D": -2.31, "spin_in_other_methods": {"Hartree–Fock": 2}, "next_configuration_eV": 0.35, "starts_tried": 20}, {"distance_Å": 0.7, "screening": 0.0242, "electrons": "36 σ, 40 π, 16 δ", "spin": 0, "S²": 0.0, "highest_filled_level_eV": -3.44, "dipole_D": -1.85, "starts_tried": 17}, {"distance_Å": 0.8, "screening": 0.0169, "electrons": "36 σ, 40 π, 16 δ", "spin": 0, "S²": 0.0, "highest_filled_level_eV": -3.06, "dipole_D": -1.35, "starts_tried": 13}, {"distance_Å": 0.9, "screening": 0.0122, "electrons": "36 σ, 40 π, 16 δ", "spin": 0, "S²": 0.0, "highest_filled_level_eV": -2.75, "dipole_D": -1.23, "starts_tried": 13}, {"distance_Å": 1.0, "screening": 0.00921, "electrons": "36 σ, 40 π, 16 δ", "spin": 0, "S²": 0.0, "highest_filled_level_eV": -2.39, "dipole_D": -1.2, "next_configuration_eV": 0.92, "starts_tried": 13}, {"distance_Å": 1.1, "screening": 0.00709, "electrons": "36 σ, 40 π, 16 δ", "spin": 0, "S²": 0.0, "highest_filled_level_eV": -2.01, "dipole_D": -1.04, "spin_in_other_methods": {"Hartree–Fock": 2}, "next_configuration_eV": 0.13, "starts_tried": 17}, {"distance_Å": 1.2, "screening": 0.00549, "electrons": "37 σ, 40 π, 15 δ", "spin": 2, "S²": 2.01, "highest_filled_level_eV": -2.74, "dipole_D": 0.76, "spin_in_other_methods": {"Hartree–Fock": 4}, "next_configuration_eV": 0.5, "starts_tried": 17}, {"distance_Å": 1.3, "screening": 0.00427, "electrons": "38 σ, 40 π, 14 δ", "spin": 0, "S²": 1.0, "highest_filled_level_eV": -3.33, "dipole_D": 1.07, "spin_in_other_methods": {"LDA": 2, "PBE0": 2, "ωB97M-V": 2, "Hartree–Fock": 4, "MP2": 2, "CCSD(T)": 2}, "next_configuration_eV": 0.27, "starts_tried": 23}, {"distance_Å": 1.4, "screening": 0.00336, "electrons": "38 σ, 40 π, 14 δ", "spin": 2, "S²": 2.47, "highest_filled_level_eV": -3.18, "dipole_D": 0.39, "next_configuration_eV": 0.21, "starts_tried": 26}, {"distance_Å": 1.5, "screening": 0.00265, "electrons": "39 σ, 40 π, 13 δ", "spin": 2, "S²": 2.01, "highest_filled_level_eV": -3.12, "dipole_D": -0.65, "spin_in_other_methods": {"MP2": 0, "CCSD(T)": 0}, "next_configuration_eV": 0.57, "starts_tried": 19}, {"distance_Å": 1.6, "screening": 0.00208, "electrons": "40 σ, 40 π, 12 δ", "spin": 0, "S²": 0.0, "highest_filled_level_eV": -3.12, "dipole_D": -1.44, "next_configuration_eV": 0.11, "starts_tried": 15}, {"distance_Å": 1.8, "screening": 0.00125, "electrons": "40 σ, 40 π, 12 δ", "spin": 0, "S²": 0.0, "highest_filled_level_eV": -3.04, "dipole_D": -0.92, "next_configuration_eV": 0.73, "starts_tried": 12}, {"distance_Å": 2.0, "screening": 0.000751, "electrons": "40 σ, 40 π, 12 δ", "spin": 0, "S²": 0.0, "highest_filled_level_eV": -2.97, "dipole_D": 0.08, "starts_tried": 12}, {"distance_Å": 2.2, "screening": 0.000447, "electrons": "40 σ, 40 π, 12 δ", "spin": 0, "S²": 0.0, "highest_filled_level_eV": -2.96, "dipole_D": 1.34, "starts_tried": 12}, {"distance_Å": 2.4, "screening": 0.000266, "electrons": "40 σ, 40 π, 12 δ", "spin": 0, "S²": 0.0, "highest_filled_level_eV": -2.97, "dipole_D": 2.46, "starts_tried": 12}, {"distance_Å": 2.6, "screening": 0.00016, "electrons": "40 σ, 40 π, 12 δ", "spin": 0, "S²": 0.0, "highest_filled_level_eV": -2.99, "dipole_D": 3.23, "starts_tried": 12}, {"distance_Å": 2.8, "screening": 9.82e-05, "electrons": "40 σ, 40 π, 12 δ", "spin": 0, "S²": 0.0, "highest_filled_level_eV": -3.02, "dipole_D": 3.62, "starts_tried": 12}, {"distance_Å": 3.0, "screening": 6.28e-05, "electrons": "40 σ, 40 π, 12 δ", "spin": 0, "S²": 0.0, "highest_filled_level_eV": -3.07, "dipole_D": 3.67, "starts_tried": 12}, {"distance_Å": 3.25, "screening": 3.82e-05, "electrons": "40 σ, 40 π, 12 δ", "spin": 0, "S²": 0.0, "highest_filled_level_eV": -3.15, "dipole_D": 3.35, "starts_tried": 12}, {"distance_Å": 3.5, "screening": 2.45e-05, "electrons": "40 σ, 40 π, 12 δ", "spin": 0, "S²": 0.0, "highest_filled_level_eV": -3.24, "dipole_D": 2.82, "starts_tried": 12}, {"distance_Å": 3.75, "screening": 1.61e-05, "electrons": "40 σ, 40 π, 12 δ", "spin": 0, "S²": 0.0, "highest_filled_level_eV": -3.32, "dipole_D": 2.22, "starts_tried": 12}, {"distance_Å": 4.0, "screening": 1.04e-05, "electrons": "40 σ, 40 π, 12 δ", "spin": 0, "S²": 0.0, "highest_filled_level_eV": -3.39, "dipole_D": 1.65, "starts_tried": 12}, {"distance_Å": 4.4, "screening": 4.58e-06, "electrons": "40 σ, 40 π, 12 δ", "spin": 0, "S²": 0.0, "highest_filled_level_eV": -3.48, "dipole_D": 0.92, "starts_tried": 12}]}, "convergence_with_the_basis": [{"distance_Å": 0.5, "r²SCAN_eV": {"double_zeta": 2972.4, "triple_zeta": 2937.0, "quadruple_zeta": 2926.8}, "triple_over_quadruple_in_%": 0.4}, {"distance_Å": 1.0, "r²SCAN_eV": {"double_zeta": 274.8, "triple_zeta": 272.1, "quadruple_zeta": 270.8}, "triple_over_quadruple_in_%": 0.5}, {"distance_Å": 1.6, "r²SCAN_eV": {"double_zeta": 38.7, "triple_zeta": 38.37, "quadruple_zeta": 38.2}, "triple_over_quadruple_in_%": 0.4}, {"distance_Å": 2.4, "r²SCAN_eV": {"double_zeta": 3.302, "triple_zeta": 3.273, "quadruple_zeta": 3.251}, "triple_over_quadruple_in_%": 0.7}], "against_VASP": {"about": "How close VASP's PAW files can come. These are other runs than those above: r²SCAN without spin and with Fermi smearing of 0.3 eV, for the pair and its atoms, so that both codes treat spin and occupations alike. The values are free energies. VASP had its PBE-made files, a cubic box of 11 Å and the stated cutoff. Its error is against PySCF with all electrons, and includes those of its frozen cores, its overlapping spheres, its cutoff and its box, and that of PySCF's basis. The box's reached 3.5% in tests with Cs, at 3 eV. VASP's error is given as a percentage only where the all-electron repulsion is over 3 eV. A null is a run that didn't converge or finish, as VASP's may not where its spheres overlap far.", "values": [{"distance_Å": 1.0, "all_electrons_eV": 272.0, "VASP_eV": {"Sr_sv and Xe at 400 eV": 185.4, "Sr_sv_GW and Xe_sv_GW at 900 eV": 326.6}, "error_in_%": {"Sr_sv and Xe at 400 eV": -31.8, "Sr_sv_GW and Xe_sv_GW at 900 eV": 20.1}}, {"distance_Å": 1.1, "all_electrons_eV": 190.1, "VASP_eV": {"Sr_sv and Xe at 400 eV": 171.1, "Sr_sv_GW and Xe_sv_GW at 900 eV": 217.9}, "error_in_%": {"Sr_sv and Xe at 400 eV": -10.0, "Sr_sv_GW and Xe_sv_GW at 900 eV": 14.7}}, {"distance_Å": 1.2, "all_electrons_eV": 135.2, "VASP_eV": {"Sr_sv and Xe at 400 eV": 131.7, "Sr_sv_GW and Xe_sv_GW at 900 eV": 147.0}, "error_in_%": {"Sr_sv and Xe at 400 eV": -2.6, "Sr_sv_GW and Xe_sv_GW at 900 eV": 8.7}}, {"distance_Å": 1.3, "all_electrons_eV": 97.23, "VASP_eV": {"Sr_sv and Xe at 400 eV": 99.39, "Sr_sv_GW and Xe_sv_GW at 900 eV": 101.5}, "error_in_%": {"Sr_sv and Xe at 400 eV": 2.2, "Sr_sv_GW and Xe_sv_GW at 900 eV": 4.4}}, {"distance_Å": 1.4, "all_electrons_eV": 70.91, "VASP_eV": {"Sr_sv and Xe at 400 eV": 74.82, "Sr_sv_GW and Xe_sv_GW at 900 eV": 72.45}, "error_in_%": {"Sr_sv and Xe at 400 eV": 5.5, "Sr_sv_GW and Xe_sv_GW at 900 eV": 2.2}}, {"distance_Å": 1.5, "all_electrons_eV": 52.15, "VASP_eV": {"Sr_sv and Xe at 400 eV": 55.92, "Sr_sv_GW and Xe_sv_GW at 900 eV": 52.76}, "error_in_%": {"Sr_sv and Xe at 400 eV": 7.2, "Sr_sv_GW and Xe_sv_GW at 900 eV": 1.2}}, {"distance_Å": 1.6, "all_electrons_eV": 38.19, "VASP_eV": {"Sr_sv and Xe at 400 eV": 41.34, "Sr_sv_GW and Xe_sv_GW at 900 eV": 38.49}, "error_in_%": {"Sr_sv and Xe at 400 eV": 8.3, "Sr_sv_GW and Xe_sv_GW at 900 eV": 0.8}}, {"distance_Å": 1.8, "all_electrons_eV": 20.5, "VASP_eV": {"Sr_sv and Xe at 400 eV": 22.16, "Sr_sv_GW and Xe_sv_GW at 900 eV": 20.53}, "error_in_%": {"Sr_sv and Xe at 400 eV": 8.1, "Sr_sv_GW and Xe_sv_GW at 900 eV": 0.1}}, {"distance_Å": 2.0, "all_electrons_eV": 11.06, "VASP_eV": {"Sr_sv and Xe at 400 eV": 11.73, "Sr_sv_GW and Xe_sv_GW at 900 eV": 11.02}, "error_in_%": {"Sr_sv and Xe at 400 eV": 6.1, "Sr_sv_GW and Xe_sv_GW at 900 eV": -0.3}}, {"distance_Å": 2.2, "all_electrons_eV": 5.961, "VASP_eV": {"Sr_sv and Xe at 400 eV": 6.204, "Sr_sv_GW and Xe_sv_GW at 900 eV": 5.923}, "error_in_%": {"Sr_sv and Xe at 400 eV": 4.1, "Sr_sv_GW and Xe_sv_GW at 900 eV": -0.6}}, {"distance_Å": 2.4, "all_electrons_eV": 3.219, "VASP_eV": {"Sr_sv and Xe at 400 eV": 3.291, "Sr_sv_GW and Xe_sv_GW at 900 eV": 3.18}, "error_in_%": {"Sr_sv and Xe at 400 eV": 2.2, "Sr_sv_GW and Xe_sv_GW at 900 eV": -1.2}}]}, "run_times": ["a free atom's levels in PySCF, in r²SCAN and then Hartree–Fock, to choose its frozen core, 2 runs (1 atoms): 3 to 4 s each on 16 vCPUs (AMD EPYC).", "all-electron runs of a free atom in PySCF: a search of its configurations in r²SCAN, and then LDA, PBE0, ωB97M-V, Hartree–Fock, MP2 and CCSD(T), 2 runs (1 atoms): 33 to 34 s each on 16 vCPUs (AMD EPYC).", "all-electron runs of the pair at each distance in PySCF: a search of its configurations in r²SCAN, and then LDA, PBE0, ωB97M-V, Hartree–Fock, MP2 and CCSD(T) (2 atoms): 6,408 s on 32 vCPUs (AMD EPYC).", "a search of the pair's configurations, in all-electron Hartree–Fock in PySCF (2 atoms): 2,321 s on 16 vCPUs (AMD EPYC).", "all-electron r²SCAN single points without spin in PySCF, of the pair and its atoms (2 atoms): 227 s on 16 vCPUs (Intel Xeon)."]}